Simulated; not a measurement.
{"formula": "Zr3Pd4In2", "space_group": "P-3m1", "property": "orbital make-up of the electronic states", "method": {"name": "r²SCAN, with Löwdin's projections of the states", "program": "our DFT code", "known_error": "In our tests on 61 crystals, our DFT code and VASP agreed within 0.05 eV on a centre and 1 point on a share nine times in ten, but another choice of orbitals often changes a share by 10 to 60% of itself, and typically moves a centre by 0.1 eV, or by 0.3 for an early metal's d and 0.7 for a metal's p."}, "notes": ["Our DFT code projects the states on free atoms' orbitals, made orthogonal by Löwdin's method, and our own script averages over energy, so counts and shares are approximate.", "A shell's centre is the mean energy of the middle 80% of its filled states, over all its element's atoms, and its marks are the means around their 10% and 90% points. Its count includes its share of the bonds, so a formally empty shell has one too.", "Energies are from the Fermi level, and states are counted down to −12 eV, or −17 for Zr 4d, In 5s and In 5p. A shell may have gaps between its marks, so its centre is a mean and needn't be a level. Weight in a distant band can pull a mark far out, and the centre too.", "Densities of states are of both spins, and are converged to about 5%, except beside narrow peaks and in dips. Those at the Fermi level are averaged over about 0.1 eV, so beside a steep edge they take in its tail.", "The rest of the states lies in shells that aren't named, such as most elements' outer s, or in no orbital, as between the atoms. Most metals' empty p shells aren't projected on, so their neighbours' counts and shares take in part of that weight.", "These states are calculated without spin–orbit coupling, which would split In 5p."], "structure": {"cell": {"a": 4.649, "c": 8.819}, "sites": [["Zr", "1a", 0, 0, 0], ["Zr", "2d", "1/3", "2/3", 0.4175], ["Pd", "2c", 0, 0, 0.3399], ["Pd", "2d", "1/3", "2/3", 0.0867], ["In", "2d", "1/3", "2/3", 0.776]], "relaxed_in": "r²SCAN", "starting_structure": "a calculated one from the Alexandria database"}, "values": {"filled_shells": {"Zr 4d": {"electrons_per_atom": 3.0, "centre_eV": -2.39, "lower_mark_eV": -5.1, "upper_mark_eV": -0.3}, "Pd 4d": {"electrons_per_atom": 9.2, "centre_eV": -3.57, "lower_mark_eV": -4.7, "upper_mark_eV": -2.1}, "In 5s": {"electrons_per_atom": 1.1, "centre_eV": -6.33, "lower_mark_eV": -7.8, "upper_mark_eV": -2.1}, "In 5p": {"electrons_per_atom": 2.5, "centre_eV": -2.83, "lower_mark_eV": -5.1, "upper_mark_eV": -0.5}}, "states_at_the_fermi_level_per_eV_per_atom": 0.48, "mean_states_per_eV_per_atom_in_ranges_from_the_fermi_level": {"−1.5 to 0 eV": 0.63, "−0.3 to 0 eV": 0.59, "0 to 0.3 eV": 0.46, "0 to 1.5 eV": 0.57}, "shares_at_the_fermi_level_percent": {"Zr 4d": 54, "Pd 4d": 21, "In 5p": 14, "In 5s": 1, "the rest": 10}, "states_at_the_fermi_level_per_eV_per_atom_of_its_element": {"Zr 4d": 0.79, "Pd 4d": 0.23, "In 5s": 0.018, "In 5p": 0.3}}, "ground_state": {"method": "r²SCAN", "program": "our DFT code", "energy_above_hull_meV_per_atom": 68, "magnetic_order": "none"}, "notes_on_the_results": {"notes": ["Within 1.5 eV of the Fermi level the density of states, per eV and atom and averaged over about 0.1 eV, is highest (0.86) at −0.95 eV. It stays above half of that from −1.53 to +0.03 eV, which reaches beyond those 1.5 eV. Within 1.5 eV of the Fermi level it is lowest (0.36) at +1.05 eV."]}, "run_times": {"this_property": ["Our DFT code, r²SCAN single point with density of states (9 atoms, 324 k-points, 2,048-point k-mesh for the density of states): 12 s on 16 vCPUs (AMD EPYC)."]}}